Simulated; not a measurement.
{"formula": "MgCo2SbO6", "space_group": "R3", "property": "electric field gradients and quadrupole couplings", "method": {"name": "r²SCAN+U (U = 2.3 eV on Co)", "program": "dft", "known_error": "In our tests on 74 crystals, none a known magnet or with a U, 83 quadrupole couplings lay typically 10% from the measured ones, but small ones can be far off, and in four salts with nearly degenerate d orbitals Fe's Mössbauer splittings were mostly 1.6 to 3 times too large."}, "notes": ["The gradients are for atoms at rest. Vzz is the tensor's principal value of largest size. A coupling is the size of eQVzz/h, for the isotope's tabulated quadrupole moment Q (Stone, IAEA, INDC(NDS)-0833, 2021). A site's number counts its element's sites in the structure's order.", "Spin–orbit coupling is left out, which can move the gradients at and beside Sb. In our tests it moved some heavy elements' by next to nothing, and Bi's in Bi₂Se₃ by over half.", "The gradients are those of the magnetic state, whose order, uneven filling of the orbitals or slight distortion can give a site a gradient or an asymmetry that the structure's symmetry forbids. Where it makes a site's atoms differ, the largest is given. An NQR line leaves out the hyperfine field of that order, which would split it.", "The remaining notes are on the crystal's structure and ground state.", "In our tests on oxides, the gap in r²SCAN with a U missed measured ones by 0.5 eV on average, and was about as often too wide as too narrow.", "r²SCAN+U can choose the wrong magnetic order, or give one to a crystal that really has none."], "caution": "The crystal's structure or ground state is in some doubt; see the notes after the results.", "structure": {"cell": {"a": 5.066, "c": 13.924}, "sites": [["Mg", "3a", 0, 0, 0], ["Co", "3a", 0, 0, 0.2], ["Co", "3a", 0, 0, 0.7202], ["Sb", "3a", 0, 0, 0.5146], ["O", "9b", 0.0148, 0.305, 0.1126], ["O", "9b", 0.0342, 0.6883, 0.2702]], "relaxed_in": "r²SCAN+U (U = 2.3 eV on Co)", "starting_structure": "a calculated one from the Alexandria database"}, "values": {"sites": {"Mg": {"Vzz_1e21_V_per_m2": 0.46, "asymmetry": 0.0, "isotope": "25Mg", "quadrupole_coupling_size_MHz": 2.19, "highest_NQR_line_MHz": 0.658}, "Co1": {"Vzz_1e21_V_per_m2": -0.86, "asymmetry": 0.0, "isotope": "59Co", "quadrupole_coupling_size_MHz": 8.76, "highest_NQR_line_MHz": 1.88}, "Co2": {"Vzz_1e21_V_per_m2": 9.84, "asymmetry": 0.0, "isotope": "59Co", "quadrupole_coupling_size_MHz": 99.9, "highest_NQR_line_MHz": 21.4}, "Sb": {"Vzz_1e21_V_per_m2": 2.85, "asymmetry": 0.0, "Vzz_axis": "along c", "isotope": "121Sb", "quadrupole_coupling_size_MHz": 37.4, "highest_NQR_line_MHz": 11.2}, "O1": {"Vzz_1e21_V_per_m2": -8.41, "asymmetry": 0.47, "isotope": "17O", "quadrupole_coupling_size_MHz": 5.21, "highest_NQR_line_MHz": 1.5}, "O2": {"Vzz_1e21_V_per_m2": -7.54, "asymmetry": 0.4, "isotope": "17O", "quadrupole_coupling_size_MHz": 4.67, "highest_NQR_line_MHz": 1.36}}}, "ground_state": {"method": "r²SCAN+U", "program": "dft", "energy_above_hull_meV_per_atom": 33, "magnetic_order": "ferromagnetic"}, "notes_on_the_results": {"notes": ["By Löwdin's projections, Sb's p orbital along the axis of Vzz holds 0.60 electrons, and the two across it 0.60 each on average. These counts move charge from anions to cations, so they compare only between sites with like neighbours, and to about 0.03 electron. In our tests an imbalance of under 0.2 electron followed the gradient poorly.", "The remaining notes are on the crystal's structure and ground state.", "The electrons with a U may settle in several states, and this is the lowest that a search found in this cell."]}, "run_times": {"this_property": ["r²SCAN+U single point with electric field gradients (10 atoms, 8×8×8 k-mesh, spin-polarised): 32 s on 16 vCPUs (AMD EPYC).", "r²SCAN+U single point (10 atoms, 8×8×8 k-mesh, spin-polarised): 38 s on 16 vCPUs (AMD EPYC).", "Together these used 19 vCPU-minutes."]}}